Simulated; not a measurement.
{"formula": "CsTlI2", "space_group": "P4/mmm", "property": "relaxed structure and formation energy", "method": {"name": "r²SCAN+rVV10", "program": "our DFT code"}, "notes": ["A learned potential took the relaxation's first steps, and DFT finished it. No distortion of lower symmetry was looked for, except any that an order of spins or orbitals brings, so the crystal may be unstable against one.", "The values with spin–orbit coupling rest on a further run, with no atom moved. All the others leave it out. In our tests on six compounds, our DFT code and VASP differed by 0.01 eV per atom on average in the coupling's effect on the formation energy.", "The hull is built from a list of measured and predicted phases of these elements, in the same method. Most of those were relaxed by a learned potential and then loosely by DFT, which in a few left the potential's cell as it was.", "Without spin–orbit coupling, which lowers free atoms of Tl, Pb, Bi and Po, the cohesive energy is too high.", "The formation energy is relative to bcc Cs, hcp Tl and solid I₂.", "Without spin–orbit coupling, the gap in r²SCAN+rVV10 of a halide of Tl or Pb is typically about 10% too narrow.", "With spin–orbit coupling a gap in r²SCAN+rVV10 is usually too narrow, so it needn't be nearer the real one than the gap without."], "values": {"formation_energy_eV_per_atom": -1.243, "energy_above_hull_meV_per_atom": 20, "cohesive_energy_eV_per_atom": 2.75, "band_gap_eV": 2.97, "gap_is_direct": false, "least_direct_gap_eV": 3.4, "density_g_per_cm3": 5.93, "volume_Å3_per_atom": 41.37, "magnetic_order": "none", "formation_energy_with_spin_orbit_eV_per_atom": -1.192, "band_gap_with_spin_orbit_eV": 2.46, "least_direct_gap_with_spin_orbit_eV": 2.89, "dimensions_of_bonding": 3, "is_polar": false, "nearest_neighbours_Å": {"Tl–I": 3.69, "Cs–I": 3.86}, "neighbours": {"Cs": "8 I at 3.86 Å, 4 Cs at 4.35 Å and 2 Tl at 4.37 Å [CsI₈ cube]", "Tl": "8 I at 3.69 Å, 4 Tl at 4.35 Å and 2 Cs at 4.37 Å [TlI₈ cube]", "I": "4 Tl at 3.69 Å and 4 Cs at 3.86 Å"}, "lowest_mixture_of_other_formulas": [{"formula": "CsI", "space_group": "Pm-3m", "share_of_atoms": 0.5, "formation_energy_eV_per_atom": -1.802, "structure_is_from": "the Materials Project"}, {"formula": "TlI", "space_group": "Cmcm", "share_of_atoms": 0.5, "formation_energy_eV_per_atom": -0.724, "structure_is_from": "the Materials Project"}], "energy_above_that_mixture_meV_per_atom": 20}, "structure": {"cell": {"a": 4.349, "c": 8.749}, "sites": [["Cs", "1a", 0, 0, 0], ["Tl", "1b", 0, 0, 0.5], ["I", "2h", 0.5, 0.5, 0.2673]], "relaxed_in": "r²SCAN+rVV10", "before_relaxation": {"source": "a calculated one from the Alexandria database", "space_group": "P4/mmm", "cell": {"a": 4.452, "c": 8.961}, "sites": [["Cs", "1a", 0, 0, 0], ["Tl", "1b", 0, 0, 0.5], ["I", "2h", 0.5, 0.5, 0.2671]]}}, "notes_on_the_results": {"notes": ["Through its 8 I, Tl shares faces with 4 Tl, and edges with 4 Tl. That count leaves out Cs.", "Another structure of this formula, one from Alexandria in space group R-3m, lies 24 meV per atom above the crystal.", "No moments survive from a start with parallel spins.", "The band gap is indirect, from a point near k = (0.17, 0.17, 0.44) to A. The least direct gap lies at Z. Here k is in the reciprocal axes of the conventional cell."], "on_the_method": {"known_error": "On compounds with a large volume per atom in our tests, it missed measured formation enthalpies by 0.06 eV per atom and volumes by 1.7% on average. Its competing phases and elements may have used any of our builds. Put on one zero, their energies agreed within 0.13 meV per atom in nine of ten, but about one magnetic run in fifty ended in another state."}}, "run_times": {"relaxation_and_ground_state": ["The learned potential PET-MAD, first guess at the structure, which DFT may not use (4 atoms): 11 s on 4 vCPUs (AMD EPYC).", "Our DFT code, r²SCAN+rVV10 single point, 2 runs (4 atoms, 75 k-points): 4 s (spin-polarised) and 4 s on 4 vCPUs (AMD EPYC).", "Our DFT code, r²SCAN+rVV10 relaxation, 2 runs (4 atoms): 6 s (216 k-points, 3 steps) and 7 s (75 k-points, 5 steps) on 4 vCPUs (AMD EPYC).", "Our DFT code, r²SCAN+rVV10 single point with band energies, 3 runs (4 atoms, 64 k-points): from 4 s (bands at 21 k-points) to 5 s (bands at 11 k-points) on 4 vCPUs (AMD EPYC), summing to 14 s.", "Our DFT code, r²SCAN+rVV10+SOC single point with band energies (4 atoms, 75 k-points, bands at 10 k-points): 5 s on 4 vCPUs (AMD EPYC).", "Our DFT code, r²SCAN+rVV10+SOC single point with band energies (4 atoms, 75 k-points, with a search for the band edges over many further k-points): 6 s on 16 vCPUs (Intel Xeon).", "Together these used 5.0 vCPU-minutes."]}}